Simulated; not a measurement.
{"formula": "Bi3IrS6", "space_group": "P2_1/m", "property": "relaxed structure and formation energy", "method": {"name": "r²SCAN+rVV10", "program": "dft", "known_error": "On layered crystals in our tests, it missed measured formation enthalpies by 0.08 eV per atom and volumes by 1.9% on average. Its competing phases and elements may have used any of our builds. Put on one zero, their energies agreed within 0.13 meV per atom in nine of ten, but about one magnetic run in fifty ended in another state."}, "notes": ["A learned potential took the relaxation's first steps, and DFT finished it. No distortion of lower symmetry was looked for, except any that an order of spins or orbitals brings, so the crystal may be unstable against one.", "The values with spin–orbit coupling rest on a further run, with no atom moved. All the others leave it out. In our tests on four compounds of Pb, formation energies lay 0.12 eV per atom below measured enthalpies on average without the coupling, and 0.03 below with it.", "The hull is built from a list of measured and predicted phases of these elements, in the same method. Most of those were relaxed by a learned potential and then loosely by DFT, which in a few left the potential's cell as it was.", "In our tests the cohesive energies of 22 transition metals missed by 0.4 eV per atom on average, and a compound carries its elements' errors in proportion.", "Without spin–orbit coupling, which lowers free atoms of Tl, Pb, Bi and Po, the cohesive energy is too high.", "A label such as Bi1 counts that element's sites, in the structure's order.", "The formation energy is relative to rhombohedral Bi, fcc Ir and orthorhombic S₈.", "Our list of phases has no other structure of this formula, so none was compared.", "Without spin–orbit coupling, the gap in r²SCAN+rVV10 of a compound of Pb, Bi or Po can be far wider than the real one, as it is in PbTe and Bi₂Te₃.", "With spin–orbit coupling a gap in r²SCAN+rVV10 is usually too narrow, so it needn't be nearer the real one than the gap without."], "values": {"formation_energy_eV_per_atom": -0.399, "energy_above_hull_meV_per_atom": 79, "cohesive_energy_eV_per_atom": 3.77, "band_gap_eV": 0.94, "gap_is_direct": false, "least_direct_gap_eV": 1.13, "density_g_per_cm3": 7.04, "volume_Å3_per_atom": 23.86, "magnetic_order": "none", "formation_energy_with_spin_orbit_eV_per_atom": -0.321, "band_gap_with_spin_orbit_eV": 0.72, "least_direct_gap_with_spin_orbit_eV": 0.81, "dimensions_of_bonding": 2, "is_polar": false, "nearest_neighbours_Å": {"Ir–S": 2.34, "Bi–S": 2.58}, "neighbours": {"Bi1": "6 S (3 at 2.61 to 2.63 and 3 at 3.10 to 3.20 Å)", "Bi2": "6 S (3 at 2.71, 2 at 2.95 and 1 at 3.21 Å) [2 more S at 3.53 Å]", "Bi3": "5 S (2 at 2.58, 1 at 2.63 and 2 at 3.11 Å)", "Ir": "6 S at 2.34 to 2.42 Å [IrS₆ octahedron, angles 76 to 104°]", "S1": "3 Ir (1 at 2.34 and 2 at 2.42 Å) and 2 Bi at 3.11 Å", "S2": "4 Bi (3 at 2.71 and 1 at 3.20 Å)", "S3": "3 Bi (2 at 2.58 and 1 at 3.21 Å, the nearest two 95° apart)", "S4": "5 Bi (1 at 2.61, 2 at 2.95 and 2 at 3.10 Å)", "S5": "2 Ir at 2.41 Å and 1 Bi at 2.63 Å", "S6": "1 Ir at 2.35 Å and 2 Bi at 2.63 Å"}, "shortest_distances_of_other_pairs_Å": {"Ir–Ir": 3.56, "Bi–Bi": 3.8, "Bi–Ir": 3.92}, "lowest_mixture_of_other_formulas": [{"formula": "Bi2S3", "space_group": "Pnma", "share_of_atoms": 0.676, "formation_energy_eV_per_atom": -0.454, "structure_is_from": "the Materials Project"}, {"formula": "BiIr4S8", "space_group": "C2", "share_of_atoms": 0.306, "formation_energy_eV_per_atom": -0.54, "structure_is_by_analogy": true}, {"formula": "BiIrS", "space_group": "P2_13", "share_of_atoms": 0.018, "formation_energy_eV_per_atom": -0.363, "structure_is_from": "the Materials Project"}], "energy_above_that_mixture_meV_per_atom": 79}, "structure": {"cell": {"a": 9.532, "b": 3.801, "c": 13.475, "beta": 102.22}, "sites": [["Bi", "2e", 0.1186, 0.25, 0.1289], ["Bi", "2e", 0.3535, 0.25, 0.8883], ["Bi", "2e", 0.6385, 0.25, 0.4267], ["Ir", "2e", 0.0184, 0.25, 0.6138], ["S", "2e", 0.1158, 0.25, 0.4683], ["S", "2e", 0.4403, 0.25, 0.0931], ["S", "2e", 0.486, 0.25, 0.6886], ["S", "2e", 0.8448, 0.25, 0.0459], ["S", "2e", 0.8367, 0.25, 0.3177], ["S", "2e", 0.8725, 0.25, 0.7346]], "relaxed_in": "r²SCAN+rVV10", "before_relaxation": {"source": "a calculated one from the Alexandria database", "space_group": "P2_1/m", "cell": {"a": 9.684, "b": 3.843, "c": 13.697, "beta": 98.91}, "sites": [["Bi", "2e", 0.1115, 0.25, 0.1249], ["Bi", "2e", 0.3614, 0.25, 0.8936], ["Bi", "2e", 0.6492, 0.25, 0.4264], ["Ir", "2e", 0.01, 0.25, 0.6124], ["S", "2e", 0.1152, 0.25, 0.4681], ["S", "2e", 0.434, 0.25, 0.0934], ["S", "2e", 0.4726, 0.25, 0.6839], ["S", "2e", 0.8404, 0.25, 0.0468], ["S", "2e", 0.8539, 0.25, 0.3204], ["S", "2e", 0.8679, 0.25, 0.7389]]}}, "notes_on_the_results": {"notes": ["Through its 6 S, Bi1 shares a face with 1 Bi, edges with 4 Bi, and corners with 6 Bi (Bi–S–Bi 121 to 144°) and 2 Ir. Through its 6 S, Bi2 shares a face with 1 Bi, edges with 4 Bi, and corners with 8 Bi (Bi–S–Bi 107 to 144°). Through its 5 S, Bi3 shares edges with 2 Bi and 3 Ir, and corners with 2 Bi (Bi–S–Bi 107°) and 2 Ir. Through its 6 S, Ir shares edges with 3 Bi and 4 Ir, and corners with 4 Bi.", "The strongest bonds, judged by their lengths, form layers, and the shortest contact between those is Bi–S at 3.10 Å.", "No moments survive from a start with parallel spins.", "The band gap is indirect, from the zone-boundary point k = (0.5, 0, −0.5) to a point near k = (0.46, 0.38, 0.24). The least direct gap lies at a point near k = (0.37, 0.02, −0.29). Here k is in the reciprocal axes of the conventional cell.", "Spin–orbit coupling changes the gap by at most a third, and on average narrows the direct gaps by under a third of the least one, so the bands are taken not to be inverted by it."]}, "run_times": {"relaxation_and_ground_state": ["The learned potential PET-MAD, first guess at the structure, which DFT may not use (20 atoms): 25 s on 4 vCPUs (AMD EPYC).", "r²SCAN+rVV10 single point (20 atoms, 24 k-points, spin-polarised): 11 s on 16 vCPUs (AMD EPYC).", "r²SCAN+rVV10 single point (20 atoms, 30 k-points): 14 s on 4 vCPUs (AMD EPYC).", "r²SCAN+rVV10 relaxation, 2 runs (20 atoms): 12 s (84 k-points, 2 steps) and 16 s (24 k-points, 10 steps) on 16 vCPUs (AMD EPYC).", "r²SCAN+rVV10 single point with band energies, 3 runs (20 atoms, 48 k-points): from 17 s (bands at 45 k-points) to 24 s (bands at 75 k-points) on 16 vCPUs (AMD EPYC), summing to 60 s.", "r²SCAN+rVV10+SOC single point with band energies, 2 runs (20 atoms, 30 k-points): 18 s (bands at 13 k-points) and 41 s (with a search for the band edges over many further k-points) on 16 vCPUs (AMD EPYC).", "Together these used 45 vCPU-minutes."]}}